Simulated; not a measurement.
{"material": "amorphous Si₃N₄", "defect": "Hf in place of Si", "method": "These results are calculated by density functional theory, in the hybrid HSE06 unless a key names another functional. The film is modelled by 6 periodic cells, with no surface, which were chosen from 32 for a low energy, a wide gap and few dangling bonds. First learned NEP potentials quenched them from the melt at about 20 K/ps and a chosen density, with springs against gas molecules, and the learned PET-MAD-S 1.6 annealed those. r²SCAN then aged each by keeping whichever of over 100 local disturbances lowered it, and r²SCAN+rVV10 relaxed it to zero stress. Plain r²SCAN then relaxed its atoms once more. Each site is a random Si atom of a cell. The film only relaxes about the defect, and isn't melted or annealed with it, so an impurity that was there during growth may be bonded otherwise. Our plane-wave PAW DFT code relaxed each charge at fixed volume and spin, first in r²SCAN (500 eV) from distorted starts and from the neighbouring charges' structures, and then in HSE06 (450 eV) from the best of those, at Γ. Spin–orbit coupling and zero-point motion are left out. Charged cells have Kumagai and Oba's correction, and vertical levels that of Gake et al., both in our own code, with the film's dielectric constants from perturbation theory in r²SCAN, at Γ in one to three of its cells.", "known_error": "In our tests, mostly on vacancies, H and main-group guests in oxides and nitrides, a site's thermodynamic level in HSE06 moved by 0.05 eV in VASP at the same structures (root mean square), by 0.2 in a cell four times as large, and by 0.2 with 60% more starts, which moved a mean of six sites by 0.1. Most hardly moved, and a few by 1 eV or more. Those starts moved HSE06's vertical levels by 0.4 eV, and formation energies in both HSE06 and r²SCAN by 0.2, apart from two sites in Si₃N₄. Where we compared them, HSE06's gaps of such cells lay from about 1.5 eV under measured ones (SiO₂ and AlN) to about 1 over (Nb₂O₅), so whether a level near an edge is in a real film's gap isn't settled.", "check_against_measurements": "We found no measured level of an identified defect in an amorphous nitride. In HSE06, eleven vertical levels in amorphous oxides were 0.9 eV from measured absorption, photoemission and detrapping energies (root mean square), which misses our bar of 0.6, though an absorption also has the attraction that these leave out. The error in a change was 1.2 eV, against 2.1 for predicting none. HSE06's thermodynamic levels in two silicate glasses failed against redox potentials in melts: under 80% of pairs were in order, and changes were worse than predicting none. A melt compensates each charge and these cells don't, and the errors follow the defect's charge, by about 1 eV for each unit.", "definitions": "A level is the Fermi level at which two relaxed charges are equal in energy, whatever barrier lies between them. A vertical level keeps the atoms of its first charge, and has no attraction between electron and hole. Each method's edges are its own highest filled and lowest empty levels of the same cell with nothing added. They can be tail states, and they and the film's own traps can lie on the miscoordinated atoms that a fast quench leaves. U is the level at which a charge gains an electron less that at which it loses one. It is given only at sites where every carrier is on or beside the defect, and the spin on the Hf changes in both steps with no bond between anions made or broken, so its mean needn't be the difference of the mean levels. A carrier counts as spread if under about half of it lies in a sphere of 15 atoms' volume. So small a cell can't hold a shallow, hydrogen-like state. A state with no unpaired electron is spin-restricted. Each method has its own state of each charge, which is the lowest that it found, except that one with a spread carrier has to be 0.7 eV lower to count, and one with a carrier trapped elsewhere 0.5 eV. Charges that weren't tried can be lower, as the film itself can trap further carriers. A bond is any contact within 0.45 Å of the covalent radii's sum that no third atom bridges at over 80°. Formation energies have the Fermi level at the method's own valence edge, and exchange atoms with hcp Hf and Si. They leave out what the glass itself gained, where undoing the defect shows a gain. If the Hf held all the change, its formal valence would be the charge plus 4. An atom's spin or share is that in its Voronoi cell.", "charges_tried": ["+1", "0", "−1"], "site": "3 of 6", "place_angstrom": [5.88, 4.57, 6.0], "bonds_of_the_Si_that_was_there_in_r2scan": "N at 1.65, N at 1.72, N at 1.72, N at 1.87 Å", "the_host_cells_atoms_by_number_of_bonds_in_r2scan": {"N": {"2": 2, "3": 58, "4": 4}, "Si": {"4": 46, "5": 2}}, "structure_before_relaxing_made_from_the_r2scan_host": {"lattice_angstrom": [[10.363, -0.041, -0.136], [-0.044, 10.863, -0.003], [-0.137, -0.004, 10.615]], "positions_angstrom": {"N1": [3.04, 2.51, 8.43], "N2": [-0.09, 9.05, 1.24], "N3": [1.96, 9.87, 6.26], "N4": [-0.07, 11.38, 4.75], "N5": [0.28, 3.41, 8.57], "N6": [6.81, 1.57, 6.49], "N7": [0.49, 6.35, 8.91], "N8": [5.92, 7.85, 3.99], "N9": [4.31, 0.57, 6.84], "N10": [3.05, 3.86, 4.14], "N11": [4.93, 1.54, 4.39], "N12": [10.06, 4.34, 0.41], "N13": [9.51, 6.53, 1.94], "N14": [2.11, 1.58, 4.83], "N15": [7.26, 5.48, 0.38], "N16": [8.99, 7.84, 4.51], "N17": [4.69, 0.67, 9.92], "N18": [4.78, 9.0, 10.05], "N19": [0.64, 0.8, 7.42], "N20": [9.69, 5.72, 6.24], "N21": [2.15, 7.24, 5.91], "N22": [6.83, 2.34, 9.8], "N23": [4.6, 6.34, 0.4], "N24": [0.63, 3.12, 2.92], "N25": [9.13, 1.8, 0.97], "N26": [2.05, 4.66, 6.71], "N27": [8.69, 7.51, 9.84], "N28": [7.23, 5.23, 6.66], "N29": [8.1, 3.93, 2.38], "N30": [4.66, 8.51, 6.81], "N31": [4.69, 3.41, 6.43], "N32": [3.4, 6.92, 8.5], "N33": [0.88, 5.75, 4.14], "N34": [4.54, 5.79, 5.53], "N35": [4.69, 3.61, 0.44], "N36": [1.81, 2.39, 0.62], "N37": [10.05, 8.76, 7.19], "N38": [7.55, 8.2, 1.79], "N39": [2.55, 10.18, 0.77], "N40": [6.65, 3.65, 4.76], "N41": [8.69, -0.62, 2.88], "N42": [6.31, 1.79, 1.8], "N43": [3.6, 1.41, 2.37], "N44": [8.1, 1.71, 3.92], "N45": [7.56, 7.81, 6.54], "N46": [8.73, 0.95, 8.56], "N47": [0.87, 8.62, 3.64], "N48": [9.04, 2.95, 6.47], "N49": [3.75, 7.38, 2.89], "N50": [0.96, 0.48, 2.42], "N51": [7.62, 5.99, 4.08], "N52": [3.59, 9.48, 4.52], "N53": [2.67, 10.45, 8.66], "N54": [5.63, 10.14, 2.57], "N55": [8.56, 5.0, 8.76], "N56": [6.17, 7.05, 8.76], "N57": [2.23, 7.42, 0.35], "N58": [7.39, 10.55, 0.2], "N59": [5.56, 5.2, 2.7], "N60": [2.22, 4.71, 9.71], "N61": [8.18, 10.38, 5.86], "N62": [0.71, 9.08, 9.41], "N63": [2.53, 4.99, 1.76], "N64": [6.62, 9.94, 8.14], "Si65": [9.86, 1.98, 7.73], "Si66": [3.51, 10.14, 10.1], "Si67": [7.54, 6.21, 9.46], "Si68": [3.42, 2.16, 3.93], "Si69": [7.61, 0.29, 7.33], "Si70": [-0.07, 7.1, 3.56], "Si71": [3.61, 1.02, 8.36], "Si72": [1.25, 0.56, 5.87], "Si73": [4.93, 6.43, 3.76], "Si74": [6.28, 8.32, 7.52], "Si75": [5.98, 10.22, 9.72], "Si76": [1.0, 5.84, 5.91], "Si77": [5.22, 0.94, 2.8], "Si78": [3.81, 9.92, 6.21], "Si79": [7.52, 7.58, 3.44], "Si80": [2.05, 8.69, 4.9], "Si81": [8.7, 0.21, 4.36], "Si82": [7.75, 2.52, 5.39], "Si83": [1.98, 3.71, 8.28], "Si84": [2.07, 6.41, 9.5], "Si85": [8.74, 4.54, 7.14], "Si86": [10.15, 4.77, 9.37], "Si87": [2.92, 3.82, 0.46], "Si88": [9.01, 7.86, 0.9], "Si89": [2.27, 0.89, 1.43], "Si90": [0.0, 9.91, 2.71], "Si91": [6.99, 4.6, 3.44], "Si92": [5.61, 5.08, 0.93], "Si93": [0.8, 1.6, 3.7], "Si94": [5.21, 1.77, 6.05], "Si95": [1.71, 4.5, 3.22], "Si96": [7.26, 9.9, 1.81], "Si97": [1.07, 9.98, 7.97], "Si98": [3.63, 7.11, 6.8], "Si99": [0.2, 2.86, 1.2], "Si100": [3.42, 4.32, 5.73], "Si101": [7.94, 2.22, 2.23], "Si102": [5.66, 2.2, 0.15], "Si103": [3.22, 6.58, 1.46], "Si104": [8.75, 5.05, 1.27], "Si105": [8.83, 8.81, 6.04], "Si106": [4.71, 7.31, 9.63], "Si107": [1.38, 8.93, 0.37], "Si108": [10.0, 7.84, 8.69], "Si109": [8.15, 6.4, 5.68], "Si110": [8.03, 1.26, 10.16], "Si111": [4.7, 8.87, 3.36], "Hf112": [5.88, 4.57, 6.0]}}, "gap_in_hse06_ev": 4.19, "gap_in_r2scan_ev": 3.3, "levels": [{"charges": "+1/0", "above_valence_edge_in_hse06_ev": 1.37, "below_conduction_edge_in_hse06_ev": 2.82, "above_valence_edge_in_r2scan_ev": 0.84, "notes_on_hse06": ["Here a carrier lies mainly on the film's atoms beyond the defect's first neighbours at charge +1, in a trap that the film has anyway or that the defect made."]}, {"charges": "0/−1", "above_valence_edge_in_hse06_ev": 2.96, "below_conduction_edge_in_hse06_ev": 1.23, "above_valence_edge_in_r2scan_ev": 2.28}], "vertical_levels": [{"from_charge": "0", "to_charge": "−1", "above_valence_edge_in_hse06_ev": 3.57, "below_conduction_edge_in_hse06_ev": 0.61}, {"from_charge": "−1", "to_charge": "0", "above_valence_edge_in_hse06_ev": 2.32, "below_conduction_edge_in_hse06_ev": 1.87}], "states_in_hse06": [{"charge": "+1", "unpaired_electrons": 1, "carriers": "some trapped elsewhere in the film", "lowest_of_the_charges_tried_at_fermi_levels": "below 1.37 eV", "formation_energy_in_r2scan_ev": -1.04, "correction_included_in_hse06_ev": 0.54, "bonds_of_the_added_Hf": "N at 2.04, N at 2.08, N at 2.20, N at 2.25, N at 2.69 Å", "atoms_with_most_spin": [{"atom": "N40", "spin": 0.5, "from_the_added_atom_angstrom": 3.0, "bonds": "Si at 1.64, Si at 1.65 Å"}, {"atom": "N28", "spin": 0.37, "from_the_added_atom_angstrom": 2.0, "bonds": "Si at 1.76, Si at 1.84, Hf at 2.04 Å"}], "unpaired_electrons_tried_in_either_method": [1], "starts": {"HSE06": 3, "r²SCAN": 12}, "largest_force_ev_per_angstrom": 0.01, "relaxed_positions_of_atoms_that_moved_over_0.15_angstrom": {"N5": [0.19, 3.54, 8.41], "N6": [6.81, 1.68, 6.64], "N22": [6.74, 2.37, 9.68], "N28": [7.42, 4.82, 6.62], "N31": [4.72, 3.34, 6.63], "N34": [4.37, 5.96, 5.52], "N45": [7.59, 7.65, 6.59], "N48": [9.16, 2.79, 6.4], "Si85": [9.13, 4.4, 7.15], "Si100": [3.65, 4.4, 5.77], "Si109": [8.13, 6.18, 5.78], "Hf112": [6.41, 3.54, 7.84]}}, {"charge": "0", "unpaired_electrons": 0, "lowest_of_the_charges_tried_at_fermi_levels": "above 1.37 eV and below 2.96 eV", "formation_energy_in_r2scan_ev": -0.2, "bonds_of_the_added_Hf": "N at 1.97, N at 2.07, N at 2.24, N at 2.26, N at 2.83 Å", "unpaired_electrons_tried_in_either_method": [0], "starts": {"HSE06": 1, "r²SCAN": 11}, "largest_force_ev_per_angstrom": 0.034, "relaxed_positions_of_atoms_that_moved_over_0.15_angstrom": {"N5": [0.21, 3.53, 8.42], "N6": [6.81, 1.69, 6.62], "N22": [6.74, 2.38, 9.68], "N28": [7.4, 4.84, 6.74], "N31": [4.7, 3.34, 6.61], "N34": [4.36, 5.97, 5.51], "N40": [6.55, 3.49, 4.7], "N45": [7.57, 7.65, 6.58], "N48": [9.13, 2.84, 6.41], "Si85": [9.09, 4.43, 7.21], "Si91": [6.91, 4.56, 3.57], "Si100": [3.65, 4.4, 5.75], "Si109": [8.07, 6.13, 5.82], "Hf112": [6.37, 3.55, 7.82]}}, {"charge": "−1", "unpaired_electrons": 1, "carriers": "on or beside the defect", "lowest_of_the_charges_tried_at_fermi_levels": "above 2.96 eV", "formation_energy_in_r2scan_ev": 2.08, "correction_included_in_hse06_ev": -0.16, "bonds_of_the_added_Hf": "N at 2.01, N at 2.18, N at 2.25, N at 2.48, N at 2.71 Å", "atoms_with_most_spin": [{"atom": "Hf112", "spin": 0.67}], "unpaired_electrons_tried_in_either_method": [1], "starts": {"HSE06": 1, "r²SCAN": 8}, "largest_force_ev_per_angstrom": 0.014, "relaxed_positions_of_atoms_that_moved_over_0.15_angstrom": {"N5": [0.21, 3.52, 8.44], "N28": [7.4, 4.88, 6.7], "N31": [4.69, 3.31, 6.57], "N34": [4.36, 5.97, 5.5], "N40": [6.56, 3.48, 4.67], "N48": [9.15, 2.84, 6.38], "Si85": [9.04, 4.43, 7.17], "Si100": [3.66, 4.38, 5.76], "Si109": [8.07, 6.15, 5.81], "Hf112": [6.35, 3.67, 7.92]}}]}